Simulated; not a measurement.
{"formula": "NaSmP2S6", "space_group": "P2_1/c", "property": "relaxed structure and ground state", "method": {"name": "r²SCAN0", "program": "our DFT code", "in_general": "The crystal is relaxed with density functional theory in our DFT code, a plane-wave PAW code, using r²SCAN0, a hybrid of r²SCAN with a quarter of exact exchange, with spin. DFT starts from a learned potential's guess (PET-MAD or PET-OMat) where that lies near the starting structure, and from the starting structure too where the guess goes far. A few collinear magnetic orders are tried wherever a moment survives, and the relaxation keeps the starting symmetry unless such an order lowers it. All this is at 0 K, for perfectly ordered crystals, without zero-point energy, spin–orbit coupling, a Hubbard U or long-range dispersion forces. Here r²SCAN relaxes each crystal first and searches its magnetic orders. r²SCAN0 then relaxes it again on a coarser k-mesh, and its energy is corrected to the usual mesh by the change that r²SCAN shows between the two. In HSE06, where we tested it, that leaves an error of about 2 meV per atom in an insulator, and up to 20 in a metal. Where both functionals give a crystal no moments and a gap of over 0.15 eV, and r²SCAN shows that the coarser mesh displaces its structure, that is corrected in the same way.", "caveats": ["Sm's empty 4f level may really lie below the conduction band, and narrow the gap.", "Here k is in the reciprocal axes of the conventional cell. r²SCAN0 is meant for wide gaps. In our tests, those that it put under 5 eV were 0.8 eV too wide on average.", "Holding 4f in the core can leave false steps in formation energy against La and Lu, which keep it in the valence. We haven't measured them in r²SCAN0. A frozen 4f shell overstates the lanthanides' contraction. In our r²SCAN tests against measured cells, insulators' volumes were typically 2% too large with Pr or Nd and 1 to 2% too small with Dy to Tm, against 0.5% too large with Y, La or Lu.", "Our PAW files hold the 4f electrons of Sm in the core, as those of a trivalent ion, so its 4f moments and levels are left out unless a method treats that shell by name."]}, "notes": ["Sm is calculated as trivalent, with its 4f electrons held in the core, so their moment and levels are left out. Its PAW file is pslibrary's, regenerated by Quantum ESPRESSO 7.5's atomic code with an added f projector that was set by agreement with VASP."], "structure": {"cell": {"a": 11.708, "b": 7.338, "c": 11.108, "beta": 111.69}, "sites": [["Na", "4e", 0.1423, 0.1108, 0.376], ["Sm", "4e", 0.3472, 0.6106, 0.5895], ["P", "4e", 0.1936, 0.6143, 0.2455], ["P", "4e", 0.3243, 0.1025, 0.7482], ["S", "4e", 0.0883, 0.5058, 0.3312], ["S", "4e", 0.1223, 0.6983, 0.0613], ["S", "4e", 0.2193, 0.2049, 0.1313], ["S", "4e", 0.3052, 0.6873, 0.8521], ["S", "4e", 0.4064, 0.1857, 0.9338], ["S", "4e", 0.4487, 0.5203, 0.1869]], "relaxed_in": "r²SCAN0", "starting_structure": "a measured one from the Crystallography Open Database", "before_relaxation": {"space_group": "P2_1/c", "cell": {"a": 11.579, "b": 7.299, "c": 11.072, "beta": 111.3}, "sites": [["Na", "4e", 0.1397, 0.109, 0.3791], ["Sm", "4e", 0.3461, 0.6099, 0.5906], ["P", "4e", 0.1927, 0.6145, 0.2493], ["P", "4e", 0.3232, 0.1036, 0.7495], ["S", "4e", 0.0879, 0.5068, 0.3385], ["S", "4e", 0.1191, 0.7004, 0.0651], ["S", "4e", 0.216, 0.2029, 0.1333], ["S", "4e", 0.307, 0.6853, 0.8547], ["S", "4e", 0.407, 0.1877, 0.9356], ["S", "4e", 0.4491, 0.5197, 0.1857]]}}, "values": {"volume_Å3_per_atom": 22.17, "density_g_per_cm3": 3.2, "band_gap_eV": 4.76, "least_direct_gap_eV": 4.88, "magnetic_order_without_4f_moments": "none"}, "measured": ["Measured at an unlisted temperature: a = 11.579 Å, b = 7.299 Å, c = 11.072 Å and β = 111.30° (Goh et al., Journal of Solid State Chemistry 160, 195, 2001; COD 1526110). The relaxed volume is 1.7% larger. In the measured cell, the relaxed fractional coordinates put every atom within 0.09 Å of its measured place."], "notes_on_the_results": {"notes": ["Relaxed NaSmP₂S₆: space group P2_1/c, 40 atoms in the primitive cell, 22.17 Å³ per atom, 3.20 g/cm³", "Neighbours: Na has 8 S at 2.93 to 3.48 Å [1 more S at 4.07 Å]. Sm has 9 S at 2.89 to 3.40 Å. P1 and P2 have 3 S at 1.98 to 2.03 Å and 1 P at 2.20 Å. S1 has 1 P at 1.98 Å, 2 Na at 2.93 and 2.97 Å and 1 Sm at 3.40 Å. S2 and S3 have 1 P at 2.00 Å, 1 Sm at 2.89 to 2.90 Å and 2 Na at 2.96 to 3.48 Å. S4 and S5 have 1 P at 2.02 Å, 2 Sm at 2.90 to 3.18 Å and 1 Na at 2.98 to 3.28 Å. S6 has 1 P at 2.03 Å and 2 Sm at 2.90 and 2.99 Å. The shortest Sm–P distance is 3.55 Å and Na–P 3.64 Å.", "Formation energy: −1.165 eV per atom, from bcc Na (space group Im-3m), rhombohedral Sm (space group R-3m), black P (space group Cmce; measured enthalpies usually start from red P or else from white P, which lies higher) and orthorhombic S₈ (space group Fddd).", "Holding 4f in the core can leave false steps in formation energy against La and Lu, which keep it in the valence. We haven't measured them in r²SCAN0. A frozen 4f shell overstates the lanthanides' contraction. In our r²SCAN tests against measured cells, insulators' volumes were typically 2% too large with Pr or Nd and 1 to 2% too small with Dy to Tm, against 0.5% too large with Y, La or Lu. Sm's empty 4f level may really lie below the conduction band, and narrow the gap.", "Magnetism: no moments. Sm's 4f moment is left out, since its 4f electrons are held in the core.", "r²SCAN had relaxed the crystal to 22.29 Å³ per atom.", "Band gap (r²SCAN0): 4.76 eV, indirect, from a point near k = (0.31, 0.3, −0.38) to a point near k = (0.04, 0, −0.4). At their nearest, the two edges' k-points lie 0.30 Å⁻¹ apart. The least direct gap is 4.88 eV, at Γ. On this structure r²SCAN's gap is 3.19 eV, and its least direct gap is 3.27 eV. Here k is in the reciprocal axes of the conventional cell. r²SCAN0 is meant for wide gaps. In our tests, those that it put under 5 eV were 0.8 eV too wide on average."]}, "run_times": {"this_calculation": ["The learned potential PET-OMat, first guess at the structure, which DFT may not use (40 atoms): 16 s on 4 vCPUs (AMD EPYC).", "Our DFT code, r²SCAN single point, 3 runs (40 atoms): from 12 s (12 k-points, spin-polarised) to 18 s (48 k-points) on 16 vCPUs (AMD EPYC), summing to 42 s.", "Our DFT code, r²SCAN single point (40 atoms, 9 k-points): 25 s on 4 vCPUs (Intel Xeon).", "Our DFT code, r²SCAN relaxation (40 atoms, 12 k-points, 9 steps): 21 s on 16 vCPUs (AMD EPYC).", "Our DFT code, r²SCAN0 relaxation (40 atoms, 9 k-points, 5 steps): 9.5 min on 32 vCPUs (Intel Xeon).", "Our DFT code, r²SCAN single point with band energies, 3 runs (40 atoms, 12 k-points): from 16 s (bands at 26 k-points) to 1.9 min (bands at 51 k-points) on 16 vCPUs, summing to 2.6 min.", "Our DFT code, r²SCAN0 single point with band energies (40 atoms, 9 k-points, bands at 4 k-points): 4.3 min on 32 vCPUs (Intel Xeon).", "Together these used 8.4 vCPU-hours."]}}